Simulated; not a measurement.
{"material": "amorphous SiO₂/largely crystalline HfO₂ with an oxide layer of 75% Yb and 25% Be", "family": "dipole layers between amorphous silica and largely crystalline hafnia", "design": {"dopant": "Be", "codopant": "Yb", "share": 75}, "added_cations_1e14_per_cm2": {"Be": 1.81, "Yb": 5.44}, "method": "Learned potentials made this structure. NEP89 quenched the two films, and PET-MAD relaxed them, and then, with every mass set to 25 u, melted the middle of the stack at 5000 K, held it at 3200 K for 4.5 ps, cooled it to 1400 K in 9 ps and then to 100 K, and relaxed it. r²SCAN in VASP at 420 eV (PAW, Γ point, dipole correction) then relaxed it for up to 12 steps, towards 0.12 eV/Å. Atoms tagged 0 stayed where the potentials put them, and those tagged 2 moved as one body. A threshold shift is the vacuum step of a blank, which is the same stack with a layer of HfO₂, less this stack's. The learned potential is poor for open 4f shells, so it melted Lu in place of Yb, and only the DFT relaxation tells the two apart. There Yb is trivalent, with its 4f electrons held in the core, so their levels are left out of the gap. Our DFT code has no PAW file of Eu, Gd or Yb with 4f in the core, so VASP calculated these cells. The undoped ones are our DFT code's.", "check_against_measurements": "This method missed its check: for six elements, differences between mean shifts were 0.32 V off, where 0.25 was allowed and predicting no change gives 0.44. That supports a large change's direction, and not its size. The other quantities are unchecked. No measured shift was compared for Be. No measured shift was compared for Yb.", "limits": "There is no silicon channel, gate metal or fixed charge, and the layer was put at the interface by hand. The potentials have no explicit long-range electrostatics. PET-MAD's energies favour large dipoles more than r²SCAN's do, so it probably exaggerates differences between layers. The slab's free faces can set its gap. The melt's height is fixed by an assumed volume for each oxide, which the added thickness mostly repeats.", "note": "This is one small glass. Its step scatters from glass to glass by 0.6 to 1.2 V, depending on the layer, so only the mean of many is a prediction. A state's shares are of its weight inside VASP's PAW spheres, and another division would give other shares.", "zero_of_the_shifts": "The blank only adds HfO₂ to HfO₂, which should shift nothing, yet its vacuum step lies 0.26 ± 0.05 V from that of the stack with no layer, for an unknown cause. So the zero of these shifts is unsure by about that much, and those from the blank were mostly more negative than the measured ones.", "threshold_shift_of_all_cells_V": {"mean": -0.31, "standard_error": 0.082, "cells": 125, "mean_from_the_stack_with_no_layer": -0.051}, "r2SCAN": {"vacuum_step_hafnia_less_silica_eV": -0.315, "slab_gap_eV": 4.207, "highest_filled_state_shares": {"O": 0.94, "Si": 0.0, "Hf": 0.06, "Yb": 0.0, "Be": 0.0}, "lowest_empty_state_shares": {"O": 0.43, "Si": 0.21, "Hf": 0.22, "Yb": 0.13, "Be": 0.01}, "threshold_shift_V": -1.277, "largest_force_left_eV_per_angstrom": 0.194, "dopants": {"Be": {"effective_coordination_number": 2.67, "oxygen_bond_angstrom": 1.517, "share_of_its_oxygens_on_Si": 1.0, "share_of_its_oxygens_on_Hf": 0.0}, "Yb": {"effective_coordination_number": 5.04, "oxygen_bond_angstrom": 2.192, "share_of_its_oxygens_on_Si": 0.55, "share_of_its_oxygens_on_Hf": 0.59}}, "Si_O_Si_bridges": 37, "oxygens_on_one_Si": 22, "O_O_bonds": 0}, "structure_from_the_learned_potentials": {"cell_angstrom": [10.5, 10.5, 29.0], "elements": "O O O Si O Si O Si O O O Si Si O Si O Si O O Si O O O Si Si O O O Si Si O Si O Si O Si O Si O Si O O Si O Si O O O O Si O O O O O O O O O O Si O Si O Si O O O O O Si O O O O O Hf O Hf Hf Hf Hf O O O O Hf O O Hf O O Hf O O Hf O O Hf O O O Hf O O O O Hf O Hf Hf O O O Hf O Hf O Hf O Hf O O Hf O O O O O O O O O O Hf Hf O Hf O Hf O O Hf O O Yb Yb O O O O Yb Yb O Yb O O O O Yb Be O Be", "tags": "0001011001011100000101101101110001101010100110110100101011000011010100011111211122112121222222122211211121212212221112121112222121121121221221121111111111111111111", "positions_angstrom": [[5.747, 2.725, 7.752], [1.735, 3.892, 5.783], [0.318, 4.396, 7.93], [6.283, 3.029, 9.26], [6.294, 5.914, 7.612], [4.971, 3.825, 11.788], [1.951, 3.746, 10.005], [0.259, 4.372, 6.302], [9.318, 0.576, 5.521], [9.436, 2.335, 12.073], [5.131, 6.697, 5.516], [6.056, 0.193, 14.216], [0.775, 4.744, 9.45], [1.423, 1.552, 11.402], [8.843, 1.992, 6.182], [10.344, 5.91, 5.899], [7.461, 5.685, 8.714], [9.013, 8.357, 6.161], [1.593, 8.544, 7.885], [6.715, 8.015, 10.756], [6.5, 4.325, 5.561], [7.774, 9.16, 10.982], [1.861, 6.209, 15.209], [5.953, 2.95, 6.163], [1.459, 7.574, 10.46], [5.387, 8.777, 10.08], [3.918, 0.04, 8.748], [10.026, 4.533, 10.511], [9.919, 3.917, 12.038], [4.095, 8.903, 9.106], [9.634, 3.344, 5.692], [9.035, 6.769, 6.363], [1.346, 0.962, 8.554], [2.054, 2.993, 11.45], [6.262, 3.266, 12.516], [6.416, 5.857, 5.982], [0.25, 8.538, 10.086], [2.049, 9.017, 6.403], [6.686, 1.689, 9.985], [10.226, 0.905, 8.585], [7.15, 6.666, 9.954], [4.352, 7.884, 7.855], [3.193, 3.701, 6.511], [1.414, 6.227, 9.534], [5.248, 6.656, 13.213], [0.735, 9.336, 5.545], [2.935, 8.449, 10.243], [4.544, 5.299, 12.469], [9.304, 1.963, 7.751], [1.572, 10.25, 14.901], [8.743, 6.346, 7.936], [9.842, 10.011, 7.858], [6.568, 3.859, 15.39], [4.4, 3.028, 5.598], [7.387, 1.133, 13.777], [3.531, 5.275, 6.992], [5.183, 3.865, 10.177], [3.544, 3.047, 12.067], [7.236, 1.981, 5.846], [2.794, 10.474, 6.51], [9.833, 9.723, 6.258], [7.792, 6.409, 5.408], [10.132, 1.782, 16.165], [2.206, 8.063, 19.918], [3.943, 6.858, 6.618], [9.69, 0.824, 10.083], [7.516, 4.09, 9.031], [8.922, 4.59, 13.073], [2.828, 7.73, 5.805], [3.059, 2.506, 7.633], [2.815, 0.906, 7.863], [5.503, 10.366, 12.671], [0.511, 9.043, 15.063], [9.425, 0.438, 16.706], [3.224, 3.768, 16.051], [0.464, 0.028, 19.064], [0.498, 5.594, 23.162], [5.876, 6.336, 14.616], [7.702, 3.165, 13.979], [0.671, 1.962, 19.279], [2.249, 8.258, 22.057], [7.497, 5.595, 23.162], [2.411, 1.449, 17.946], [0.335, 8.178, 17.78], [7.499, 6.847, 21.578], [7.543, 3.235, 17.883], [9.248, 8.258, 22.06], [9.363, 2.738, 19.948], [7.496, 4.123, 21.774], [5.745, 3.007, 22.064], [0.497, 9.373, 21.774], [9.246, 4.447, 23.589], [7.499, 0.342, 23.168], [7.496, 1.596, 21.586], [9.253, 8.162, 19.912], [0.498, 0.341, 23.168], [5.752, 9.695, 23.589], [2.248, 4.444, 23.591], [3.488, 1.76, 16.204], [0.041, 2.734, 17.465], [7.5, 9.376, 21.771], [4.014, 10.276, 19.189], [5.852, 4.065, 17.196], [4.935, 1.11, 14.979], [5.742, 1.639, 23.54], [3.857, 7.505, 13.342], [2.246, 6.887, 23.529], [0.473, 6.717, 19.34], [5.747, 6.89, 23.532], [3.996, 5.594, 23.16], [2.598, 5.405, 17.097], [3.994, 4.121, 21.772], [9.246, 9.693, 23.592], [9.249, 1.637, 23.54], [0.297, 7.278, 15.944], [3.15, 7.388, 17.547], [7.599, 6.983, 19.24], [2.245, 1.634, 23.542], [9.239, 9.67, 18.263], [5.745, 4.449, 23.586], [3.979, 1.669, 19.395], [1.51, 7.155, 12.004], [2.276, 10.238, 13.47], [2.245, 3.004, 22.067], [0.497, 6.846, 21.576], [3.998, 6.847, 21.576], [2.25, 9.692, 23.587], [2.715, 10.203, 16.073], [9.25, 6.888, 23.534], [9.212, 5.663, 19.151], [2.137, 5.539, 19.243], [0.497, 1.594, 21.585], [2.327, 2.77, 20.015], [4.415, 5.189, 18.158], [9.246, 3.006, 22.066], [3.833, 6.808, 19.404], [3.994, 1.595, 21.584], [5.75, 8.258, 22.058], [5.711, 7.547, 19.779], [4.0, 0.342, 23.167], [4.002, 9.374, 21.773], [7.783, 0.213, 19.047], [7.548, 2.039, 19.485], [0.498, 4.121, 21.774], [6.191, 7.416, 12.174], [2.398, 5.817, 13.243], [2.335, 9.553, 18.168], [0.562, 5.655, 17.333], [7.861, 8.277, 17.715], [7.029, 5.8, 17.553], [1.092, 3.985, 12.471], [7.116, 7.511, 15.825], [7.488, 0.637, 11.518], [5.71, 2.716, 19.972], [9.078, 4.646, 17.173], [9.227, 2.876, 15.371], [0.94, 1.29, 15.248], [6.521, 9.359, 14.984], [9.037, 6.493, 15.678], [3.673, 9.34, 12.326], [0.368, 8.899, 8.672], [4.89, 2.231, 17.567], [10.43, 1.428, 11.256]]}, "structure_after_r2SCAN": {"cell_angstrom": [10.5, 10.5, 29.0], "elements": "O O O Si O Si O Si O O O Si Si O Si O Si O O Si O O O Si Si O O O Si Si O Si O Si O Si O Si O Si O O Si O Si O O O O Si O O O O O O O O O O Si O Si O Si O O O O O Si O O O O O Hf O Hf Hf Hf Hf O O O O Hf O O Hf O O Hf O O Hf O O Hf O O O Hf O O O O Hf O Hf Hf O O O Hf O Hf O Hf O Hf O O Hf O O O O O O O O O O Hf Hf O Hf O Hf O O Hf O O Yb Yb O O O O Yb Yb O Yb O O O O Yb Be O Be", "tags": "0001011001011100000101101101110001101010100110110100101011000011010100011111211122112121222222122211211121212212221112121112222121121121221221121111111111111111111", "positions_angstrom": [[5.747, 2.725, 7.752], [1.735, 3.892, 5.783], [0.318, 4.396, 7.93], [6.33, 2.985, 9.241], [6.294, 5.914, 7.612], [5.166, 3.816, 11.801], [2.034, 3.866, 9.989], [0.259, 4.372, 6.302], [9.318, 0.576, 5.521], [9.568, 2.453, 12.004], [5.131, 6.697, 5.516], [6.466, 0.136, 14.112], [0.84, 4.827, 9.406], [1.562, 1.671, 11.361], [8.843, 1.992, 6.182], [10.344, 5.91, 5.899], [7.461, 5.685, 8.714], [9.013, 8.357, 6.161], [1.593, 8.544, 7.885], [6.844, 8.072, 10.678], [6.5, 4.325, 5.561], [7.912, 9.225, 10.641], [2.339, 6.23, 15.019], [5.953, 2.95, 6.163], [1.55, 7.561, 10.461], [5.408, 8.761, 10.103], [3.918, 0.04, 8.748], [10.091, 4.668, 10.464], [10.005, 4.052, 11.982], [4.122, 8.906, 9.095], [9.634, 3.344, 5.692], [9.035, 6.769, 6.363], [1.346, 0.962, 8.554], [2.13, 3.135, 11.444], [6.395, 3.078, 12.474], [6.416, 5.857, 5.982], [0.336, 8.549, 10.142], [2.049, 9.017, 6.403], [6.804, 1.632, 9.883], [10.226, 0.905, 8.585], [7.141, 6.653, 9.946], [4.352, 7.884, 7.855], [3.193, 3.701, 6.511], [1.471, 6.309, 9.396], [5.588, 6.719, 13.173], [0.735, 9.336, 5.545], [2.995, 8.45, 10.23], [5.003, 5.351, 12.382], [9.304, 1.963, 7.751], [1.931, 10.29, 14.636], [8.743, 6.346, 7.936], [9.842, 10.011, 7.858], [6.862, 3.837, 15.261], [4.4, 3.028, 5.598], [7.784, 1.072, 13.664], [3.531, 5.275, 6.992], [5.22, 3.755, 10.181], [3.582, 3.384, 12.151], [7.236, 1.981, 5.846], [2.794, 10.474, 6.51], [9.833, 9.723, 6.258], [7.792, 6.409, 5.408], [10.522, 1.805, 15.924], [2.756, 8.079, 19.657], [3.943, 6.858, 6.618], [9.78, 0.85, 10.116], [7.516, 4.09, 9.031], [8.94, 4.681, 12.977], [2.828, 7.73, 5.805], [3.059, 2.506, 7.633], [2.815, 0.906, 7.863], [5.885, 10.348, 12.565], [0.918, 9.035, 14.796], [9.85, 0.453, 16.493], [3.509, 3.75, 15.805], [0.983, 0.034, 18.804], [1.067, 5.583, 22.889], [6.17, 6.382, 14.588], [7.962, 3.1, 13.873], [1.214, 1.953, 19.022], [2.818, 8.248, 21.784], [8.066, 5.584, 22.889], [2.906, 1.428, 17.727], [0.871, 8.208, 17.529], [8.067, 6.836, 21.305], [8.118, 3.205, 17.661], [9.816, 8.247, 21.787], [9.921, 2.725, 19.689], [8.064, 4.112, 21.501], [6.313, 2.996, 21.791], [1.065, 9.362, 21.501], [9.814, 4.436, 23.316], [8.067, 0.332, 22.895], [8.064, 1.585, 21.313], [9.825, 8.171, 19.664], [1.066, 0.331, 22.895], [6.32, 9.684, 23.316], [2.816, 4.434, 23.318], [3.905, 1.8, 16.0], [0.53, 2.733, 17.206], [8.069, 9.365, 21.498], [4.552, 10.288, 18.89], [6.401, 4.049, 17.122], [5.36, 1.065, 14.854], [6.311, 1.628, 23.267], [4.144, 7.484, 13.19], [2.814, 6.876, 23.256], [1.027, 6.746, 19.102], [6.316, 6.879, 23.259], [4.565, 5.584, 22.887], [3.109, 5.436, 16.861], [4.562, 4.11, 21.499], [9.814, 9.683, 23.319], [9.817, 1.626, 23.267], [0.783, 7.29, 15.721], [3.679, 7.432, 17.295], [8.169, 6.987, 19.04], [2.813, 1.624, 23.27], [9.776, 9.671, 18.037], [6.313, 4.438, 23.313], [4.513, 1.667, 19.149], [1.688, 6.968, 11.933], [2.631, 10.297, 13.197], [2.814, 2.993, 21.794], [1.066, 6.835, 21.304], [4.566, 6.836, 21.303], [2.818, 9.682, 23.314], [3.072, 10.255, 15.803], [9.818, 6.877, 23.261], [9.779, 5.685, 18.949], [2.703, 5.581, 18.988], [1.066, 1.584, 21.312], [2.869, 2.772, 19.752], [4.936, 5.242, 17.883], [9.814, 2.996, 21.792], [4.388, 6.848, 19.136], [4.563, 1.585, 21.312], [6.319, 8.248, 21.784], [6.276, 7.553, 19.536], [4.568, 0.331, 22.894], [4.57, 9.364, 21.5], [8.335, 0.182, 18.848], [8.118, 2.008, 19.254], [1.066, 4.111, 21.502], [6.528, 7.576, 12.194], [2.789, 5.716, 13.098], [2.852, 9.548, 17.903], [1.086, 5.697, 17.131], [8.42, 8.266, 17.499], [7.594, 5.78, 17.406], [1.143, 4.088, 12.44], [7.619, 7.461, 15.682], [7.722, 0.657, 11.406], [6.273, 2.729, 19.679], [9.628, 4.655, 17.008], [9.569, 2.895, 15.166], [1.263, 1.307, 14.939], [6.947, 9.298, 14.849], [9.543, 6.468, 15.489], [4.072, 9.32, 12.195], [0.399, 8.891, 8.719], [5.316, 2.306, 17.33], [10.576, 1.521, 11.238]]}, "run_times": ["melt and quench of 2 cells with the learned potential PET-MAD, 64 runs (163 atoms): 3,358 to 9,322 s each on 4 vCPUs (AMD EPYC).", "r²SCAN relaxation in VASP, 128 runs (163 atoms): 1,114 to 22,033 s each on 16 vCPUs (AMD EPYC, Intel Xeon).", "HSE06 single point in VASP, 4 runs (163 atoms): 1,211 to 2,397 s each on 16 vCPUs (AMD EPYC, Intel Xeon)."]}